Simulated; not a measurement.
{"formula": "CoNiPt", "space_group": "I4mm", "property": "orbital make-up of the electronic states", "method": {"name": "r²SCAN, with Löwdin's projections of the states", "program": "our DFT code", "known_error": "In our tests on 61 crystals, our DFT code and VASP agreed within 0.05 eV on a centre and 1 point on a share nine times in ten, but another choice of orbitals often changes a share by 10 to 60% of itself, and typically moves a centre by 0.1 eV, or by 0.3 for an early metal's d and 0.7 for a metal's p."}, "notes": ["Our DFT code projects the states on free atoms' orbitals, made orthogonal by Löwdin's method, and our own script averages over energy, so counts and shares are approximate.", "A shell's centre is the mean energy of the middle 80% of its filled states, over all its element's atoms, and its marks are the means around their 10% and 90% points. Its count includes its share of the bonds, so a formally empty shell has one too.", "Energies are from the Fermi level, and states are counted down to −12 eV. A shell may have gaps between its marks, so its centre is a mean and needn't be a level. Weight in a distant band can pull a mark far out, and the centre too.", "Densities of states are of both spins, and are converged to about 5%, except beside narrow peaks and in dips. Those at the Fermi level are averaged over about 0.1 eV, so beside a steep edge they take in its tail.", "The rest of the states lies in shells that aren't named, such as most elements' outer s, or in no orbital, as between the atoms. Most metals' empty p shells aren't projected on, so their neighbours' counts and shares take in part of that weight.", "These states are calculated without spin–orbit coupling, which would split Pt 5d.", "The remaining notes are on the crystal's structure and ground state.", "r²SCAN puts the magnetic metals Cr, Fe and Co too low in energy beside many of their compounds, so one that has been made can seem unstable, most of all where that element is among its competing phases.", "r²SCAN can give a metal moments that are too large, or that the real one lacks, and can choose the wrong order."], "caution": "The crystal's structure or ground state is in some doubt; see the notes after the results.", "values": {"filled_shells": {"Co 3d": {"electrons_per_atom": 7.7, "centre_eV": -2.82, "lower_mark_eV": -5.0, "upper_mark_eV": -0.7}, "Ni 3d": {"electrons_per_atom": 8.8, "centre_eV": -2.17, "lower_mark_eV": -4.2, "upper_mark_eV": -0.8}, "Pt 5d": {"electrons_per_atom": 9.0, "centre_eV": -3.87, "lower_mark_eV": -6.3, "upper_mark_eV": -1.1}}, "states_at_the_fermi_level_per_eV_per_atom": 0.74, "mean_states_per_eV_per_atom_in_ranges_from_the_fermi_level": {"−1.5 to 0 eV": 1.47, "−0.3 to 0 eV": 0.77, "0 to 0.3 eV": 0.89, "0 to 1.5 eV": 0.84}, "shares_at_the_fermi_level_percent": {"Co 3d": 40, "Ni 3d": 31, "Pt 5d": 17, "the rest": 12}, "states_at_the_fermi_level_per_eV_per_atom_of_its_element": {"Co 3d": 0.89, "Ni 3d": 0.69, "Pt 5d": 0.38}}, "structure": {"cell": {"a": 2.64, "c": 10.698}, "sites": [["Co", "2a", 0, 0, 0], ["Ni", "2a", 0, 0, 0.3486], ["Pt", "2a", 0, 0, 0.673]], "relaxed_in": "r²SCAN", "starting_structure": "a calculated one from the Alexandria database"}, "ground_state": {"method": "r²SCAN", "program": "our DFT code", "energy_above_hull_meV_per_atom": 59, "magnetic_order": "ferromagnetic"}, "notes_on_the_results": {"notes": ["Within 1.5 eV of the Fermi level the density of states, per eV and atom and averaged over about 0.1 eV, is highest (2.23) at −1.40 eV. Within 1.5 eV of the Fermi level it is lowest (0.30) at the upper end of that range.", "The remaining notes are on the crystal's structure and ground state.", "Another structure of this formula, one from Alexandria in space group Imm2, lies 34 meV per atom below the crystal."]}, "run_times": {"this_property": ["Our DFT code, r²SCAN single point with density of states (3 atoms, 14×14×14 k-mesh, 25×25×25 k-mesh for the density of states, spin-polarised): 23 s on 16 vCPUs (AMD EPYC)."]}}